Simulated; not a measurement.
{"formula": "Li3Fe2(PO4)3", "space_group": "R-3", "property": "orbital make-up of the electronic states", "method": {"name": "r²SCAN+U (U = 2.5 eV on Fe), with Löwdin's projections of the states", "program": "our DFT code", "known_error": "In our tests on eleven compounds of Cr to Ni, VASP's U, which acts on other orbitals than our DFT code's, gave the d states 1 to 9 points more of the valence edge, in one made the lowest empty state another band's, and moved the d states' centre up by up to 0.4 eV and the anion's p down by up to 0.6 in the five where those were compared, while another choice of orbitals often changes a share by 10 to 60% of itself."}, "notes": ["Our DFT code projects the states on free atoms' orbitals, made orthogonal by Löwdin's method, and our own script averages over energy, so counts and shares are approximate.", "A shell's centre is the mean energy of the middle 80% of its filled states, over all its element's atoms, and its marks are the means around their 10% and 90% points. Its count includes its share of the bonds, so a formally empty shell has one too.", "What a shell has below the lowest energy that is counted, as in the 2s bands of N, O and F, is left out, so its count can be short.", "Energies are from the valence-band top, and states are counted down to −12 eV. A shell may have gaps between its marks, so its centre is a mean and needn't be a level. Weight in a distant band can pull a mark far out, and the centre too.", "The U lowers the filled states of the shell that it acts on and raises the empty ones, so these figures depend on its size.", "The shares of the highest filled and the lowest empty state are means over any states that are degenerate with them. Those within 0.3 eV can differ, since a flatter band nearby can outweigh that state.", "The rest of the states lies in shells that aren't named, such as most elements' outer s, or in no orbital, as between the atoms. Most metals' empty p shells aren't projected on, so their neighbours' counts and shares take in part of that weight.", "The remaining notes are on the crystal's structure and ground state.", "A real form can lie above another if it is made at high pressure or temperature. DFT can also misrank two forms, as r²SCAN puts rutile above anatase, and hcp Co above bcc.", "In our tests on oxides, the gap in r²SCAN with a U missed measured ones by 0.5 eV on average, and was about as often too wide as too narrow.", "r²SCAN+U can choose the wrong magnetic order, or give one to a crystal that really has none."], "caution": "The crystal's structure or ground state is in some doubt; see the notes after the results.", "structure": {"cell": {"a": 8.336, "c": 22.517}, "sites": [["Li", "18f", 0.0206, 0.3825, 0.2147], ["Fe", "6c", 0, 0, 0.151], ["Fe", "6c", 0, 0, 0.3537], ["P", "18f", -0.0004, 0.7086, 0.25], ["O", "18f", 0.0031, 0.1981, 0.6932], ["O", "18f", 0.0506, 0.8362, 0.5882], ["O", "18f", 0.0927, 0.8545, 0.1986], ["O", "18f", 0.0973, 0.8655, 0.8974]], "relaxed_in": "r²SCAN+U (U = 2.5 eV on Fe)", "starting_structure": "a measured one from the Crystallography Open Database"}, "values": {"filled_shells": {"Fe 3d": {"electrons_per_atom": 5.6, "centre_eV": -5.76, "lower_mark_eV": -7.7, "upper_mark_eV": -1.9}, "P 3p": {"electrons_per_atom": 1.0, "centre_eV": -5.03, "lower_mark_eV": -6.7, "upper_mark_eV": -2.4}, "O 2p": {"electrons_per_atom": 5.1, "centre_eV": -2.83, "lower_mark_eV": -6.6, "upper_mark_eV": -0.5}}, "shares_within_0.3_eV_of_the_valence_band_top_percent": {"O 2p": 93, "Fe 3d": 5, "the rest": 2}, "shares_within_0.3_eV_of_the_conduction_band_bottom_percent": {"Fe 3d": 91, "O 2p": 8, "the rest": 1}, "shares_of_the_highest_filled_state_percent": {"O 2p": 93, "Fe 3d": 5, "the rest": 2}, "shares_of_the_lowest_empty_state_percent": {"Fe 3d": 93, "O 2p": 5, "P 3p": 1, "the rest": 1}}, "ground_state": {"method": "r²SCAN+U", "program": "our DFT code", "energy_above_hull_meV_per_atom": 6, "magnetic_order": "ferrimagnetic"}, "notes_on_the_results": {"notes": ["The remaining notes are on the crystal's structure and ground state.", "The crystal lies 6 meV per atom above another structure of this formula, one from the Materials Project in space group P2_1/c.", "Its opposed Fe moments are equal, as in an antiferromagnet, and it counts as ferrimagnetic only because no symmetry relates their sites."]}, "run_times": {"this_property": ["Our DFT code, r²SCAN+U single point with density of states (40 atoms, 4×4×4 k-mesh, 8×8×8 k-mesh for the density of states, spin-polarised): 1.9 min on 16 vCPUs (AMD EPYC)."]}}